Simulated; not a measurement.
{"formula": "Pd2Au3Sn8", "space_group": "P2/m", "property": "relaxed structure and formation energy", "method": {"name": "r²SCAN", "program": "dft", "known_error": "On alloys and other crystals with few anions or none in our tests, it missed measured formation enthalpies by 0.05 eV per atom and volumes by 1.5% on average. Its competing phases and elements may have used any of our builds. Put on one zero, their energies agreed within 0.13 meV per atom in nine of ten, but about one magnetic run in fifty ended in another state."}, "notes": ["A learned potential took the relaxation's first steps, and DFT finished it. No distortion of lower symmetry was looked for, except any that an order of spins or orbitals brings, so the crystal may be unstable against one.", "The values with spin–orbit coupling rest on a further run, with no atom moved. All the others leave it out.", "The hull is built from a list of measured and predicted phases of these elements, in the same method. Most of those were relaxed by a learned potential and then loosely by DFT, which in a few left the potential's cell as it was.", "In our tests the cohesive energies of 22 transition metals missed by 0.4 eV per atom on average, and a compound carries its elements' errors in proportion.", "The states at the Fermi level are averaged over about 0.1 eV.", "A label such as Au1 counts that element's sites, in the structure's order.", "The formation energy is relative to fcc Pd (ferromagnetic in r²SCAN, unlike the real metal; the moments lower that metal by about 10 meV per Pd atom), fcc Au and grey Sn.", "Our list of phases has no other structure of this formula, so none was compared.", "r²SCAN puts grey tin, the reference for Sn, about 0.1 eV per atom too far below white tin, the metal (against the real difference in Mehl et al., arXiv:2010.07168). So a metal's formation energy can be about 0.1 eV too high for each Sn atom, as our fit to measured intermetallics also finds, with a wide scatter. That changes its energy above the hull only where elemental Sn is a competing phase."], "values": {"formation_energy_eV_per_atom": -0.195, "energy_above_hull_meV_per_atom": 31, "cohesive_energy_eV_per_atom": 3.62, "band_gap_eV": 0.0, "states_at_fermi_level_per_eV_per_atom": 0.37, "unenhanced_sommerfeld_coefficient_mJ_per_K2_per_mol_of_atoms": 0.88, "density_g_per_cm3": 9.44, "volume_Å3_per_atom": 23.73, "magnetic_order": "none", "formation_energy_with_spin_orbit_eV_per_atom": -0.201, "band_gap_with_spin_orbit_eV": 0.0, "states_at_fermi_level_with_spin_orbit_per_eV_per_atom": 0.37, "dimensions_of_bonding": 3, "is_polar": false, "nearest_neighbours_Å": {"Pd–Sn": 2.68, "Au–Sn": 2.74}, "neighbours": {"Pd": "6 Sn at 2.68 to 2.74 Å and 1 Au at 2.83 Å", "Au1": "6 Sn (4 at 2.78 and 2 at 2.98 Å) and 2 Pd at 2.83 Å", "Au2": "6 Sn (2 at 2.74, 2 at 2.78 and 2 at 2.79 Å) [octahedron, angles 86 to 97°]", "Sn1": "1 Pd at 2.71 Å, 3 Au (2 at 2.78 and 1 at 2.98 Å) and 1 Sn at 3.00 Å", "Sn2": "1 Pd at 2.70 Å, 2 Au at 2.79 Å and 3 Sn (1 at 3.03 and 2 at 3.38 Å)", "Sn3": "3 Au (1 at 2.74 and 2 at 2.78 Å), 2 Pd at 2.74 Å and 2 Sn at 3.38 Å", "Sn4": "2 Pd at 2.68 Å, 1 Au at 2.74 Å and 1 Sn at 2.93 Å"}, "shortest_distances_of_other_pairs_Å": {"Pd–Pd": 4.0, "Au–Au": 4.0}, "lowest_mixture_of_other_formulas": [{"formula": "PdAu2Sn4", "space_group": "C2/m", "share_of_atoms": 0.718, "formation_energy_eV_per_atom": -0.231, "structure_is_from": "Alexandria"}, {"formula": "Pd2AuSn4", "space_group": "R-3m", "share_of_atoms": 0.179, "formation_energy_eV_per_atom": -0.334, "structure_is_by_analogy": true}, {"formula": "Sn", "share_of_atoms": 0.103}], "energy_above_that_mixture_meV_per_atom": 31}, "structure": {"cell": {"a": 8.878, "b": 4, "c": 8.891, "beta": 102.26}, "sites": [["Pd", "2m", 0.2521, 0, 0.2549], ["Au", "1a", 0, 0, 0], ["Au", "2n", 0.2512, 0.5, 0.7383], ["Sn", "2m", 0.0291, 0, 0.6723], ["Sn", "2m", 0.4708, 0, 0.8256], ["Sn", "2n", 0.2232, 0.5, 0.0393], ["Sn", "2n", 0.3314, 0.5, 0.4567]], "relaxed_in": "r²SCAN", "before_relaxation": {"source": "a calculated one from the Alexandria database", "space_group": "P2/m", "cell": {"a": 8.843, "b": 4.12, "c": 8.891, "beta": 100.69}, "sites": [["Pd", "2m", 0.252, 0, 0.2541], ["Au", "1a", 0, 0, 0], ["Au", "2n", 0.2514, 0.5, 0.7371], ["Sn", "2m", 0.0337, 0, 0.6732], ["Sn", "2m", 0.4664, 0, 0.8245], ["Sn", "2n", 0.2262, 0.5, 0.043], ["Sn", "2n", 0.3313, 0.5, 0.4497]]}}, "notes_on_the_results": {"notes": ["The relaxed crystal is itself among the listed phases, one from Alexandria.", "No lower state came from starting with parallel spins."]}, "run_times": {"relaxation_and_ground_state": ["The learned potential PET-MAD, first guess at the structure, which DFT may not use (13 atoms): 13 s on 4 vCPUs (Intel Xeon).", "r²SCAN single point, 2 runs (13 atoms): 17 s (120 k-points, light settings) and 19 s (36 k-points, spin-polarised) on 4 vCPUs (AMD EPYC).", "r²SCAN single point, 3 runs (13 atoms): from 7 s (120 k-points, spin-polarised, light settings) to 17 s (294 k-points) on 16 vCPUs (AMD EPYC), summing to 34 s.", "r²SCAN relaxation, 2 runs (13 atoms, 7 steps): 26 s (140 k-points) and 56 s (294 k-points) on 16 vCPUs (AMD EPYC).", "r²SCAN single point with band energies (13 atoms, 150 k-points, bands at 214 k-points): 20 s on 16 vCPUs (AMD EPYC).", "r²SCAN single point with density of states (13 atoms, 72 k-points, 576-point k-mesh for the density of states): 18 s on 16 vCPUs (AMD EPYC).", "r²SCAN+SOC single point with density of states (13 atoms, 72 k-points, 576-point k-mesh for the density of states): 66 s on 16 vCPUs (AMD EPYC).", "Together these used 62 vCPU-minutes."]}}